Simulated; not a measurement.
{"series": "Ru(C2H5)*, on the clean faces of conductors", "what_changes": "the face", "about": "These values are gathered from the members' own records, and the series may have further members that aren't given here. A pair of members is compared in the methods that have both. The methods disagree on it if two put it in opposite orders, each by more than any stated margin, and it's otherwise too close to tell if one is within that margin. Signs are counted likewise. A percentage is null where the mean size is within the margin. Agreement between methods doesn't show that they're right.", "quantities": [{"quantity": "the energy of Ru(solid) + 2 CH4(g) → Ru(C2H5)* + 1.5 H2(g), in eV", "methods_and_checks": ["Plane-wave PAW DFT. rev-vdW-DF2 made the structures and vibrations, from starts that learned potentials proposed, and r²SCAN+rVV10, optB88-vdW and RPBE are single points on those structures. optB88-vdW is close kin to rev-vdW-DF2, so their agreement shows little, and RPBE has no dispersion, so it binds large fragments too weakly. A star marks what is adsorbed. Each fragment is alone in its cell on a clean face, where a film that grows is crowded and rough. Energies are electronic, with no zero-point energy unless they say so. Against 9 binding energies of H, O and small molecules on Ru, Rh and Ir, derived from measurements, the mean absolute error was 0.33 eV (29% of the mean size) in rev-vdW-DF2, 0.49 (43%) in r²SCAN+rVV10, 0.33 (29%) in optB88-vdW and 0.29 (25%) in RPBE. In rev-vdW-DF2, all of them were too strong. RPBE's error is mostly that of NH₃ and two alkanes, which it binds too weakly or not at all. In rev-vdW-DF2, 7 differences between them of over 0.2 eV (0.61 on average) were 25% off, and 100% had the right sign. So rev-vdW-DF2 missed our pass mark (0.2 eV and 25%, with differences under 50% off and 85% right in sign). Trends between faces are barely tested. No measured case had a halogen, a precursor or a large ligand, or was on Mo or a compound. In all 26 whole reactions that were checked against tabulated enthalpies (of metal halides, carbonyls and RuO₄), all four methods put the way from the gaseous precursor to the film too far uphill, by a mean 1.6 to 1.9 eV a molecule (47% to 57% of the mean size). Their spread doesn't show this error, and how it's shared among the steps is unknown."], "members": [{"member": "Ru(0001)", "rev-vdW-DF2": 2.01, "r²SCAN+rVV10": 2.02, "optB88-vdW": 1.95, "RPBE": 2.46}, {"member": "Ru(10-11)", "rev-vdW-DF2": 1.28, "r²SCAN+rVV10": 1.3, "optB88-vdW": 1.2, "RPBE": 1.67}, {"member": "Ru(10-15)", "rev-vdW-DF2": 0.8, "r²SCAN+rVV10": 0.7, "optB88-vdW": 0.88, "RPBE": 1.6}], "agreement": {"margin": 0.05, "all methods but RPBE": {"on_each_member's_sign": {"agree": 3, "disagree": 0}, "on_each_pair's_order": {"agree": 3, "disagree": 0}}, "all methods": {"on_each_member's_sign": {"agree": 3, "disagree": 0}, "on_each_pair's_order": {"agree": 3, "disagree": 0}}, "r²SCAN+rVV10 against rev-vdW-DF2": {"on_each_member's_sign": {"agree": 3, "disagree": 0}, "on_each_pair's_order": {"agree": 3, "disagree": 0}, "mean_difference": -0.0233, "mean_absolute_difference_as_percent_of_the_mean_size": 3.2, "mean_absolute_difference_in_changes_between_members_as_percent_of_their_mean_size": 9.9}, "optB88-vdW against rev-vdW-DF2": {"on_each_member's_sign": {"agree": 3, "disagree": 0}, "on_each_pair's_order": {"agree": 3, "disagree": 0}, "mean_difference": -0.02, "mean_absolute_difference_as_percent_of_the_mean_size": 5.4, "mean_absolute_difference_in_changes_between_members_as_percent_of_their_mean_size": 13.2}, "RPBE against rev-vdW-DF2": {"on_each_member's_sign": {"agree": 3, "disagree": 0}, "on_each_pair's_order": {"agree": 3, "disagree": 0}, "mean_difference": 0.547, "mean_absolute_difference_as_percent_of_the_mean_size": 40.1, "mean_absolute_difference_in_changes_between_members_as_percent_of_their_mean_size": 33.9}}}]}